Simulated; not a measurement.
{"formula": "Sc2HfS5", "space_group": "Cmcm", "property": "band gap", "method": {"name": "HSE06, without phonons or spin–orbit coupling, but for the values that name the coupling", "program": "dft", "known_error": "In our tests on 150 semiconductors to which it gave 1 to 4 eV, HSE06 missed the measured gap by 0.3 eV on average, and was up to about 1 eV too narrow in ionic ones."}, "notes": ["HSE06's band edges were sought on its k-mesh, at points where the ground state's bands lie at or near their edges, and where its own levels pointed to a narrower gap. So a place that symmetry doesn't fix is usually taken from those bands, and is only rough.", "The change that spin–orbit coupling makes to the gap is from HSE06 made self-consistent with it.", "Coordinates of k are in the reciprocal axes of the conventional cell."], "values": {"band_gap_eV": 2.37, "gap_type": "indirect", "valence_top_at": "Γ", "conduction_bottom_at": "near k = (0.11, 1, 0)", "least_direct_gap_eV": 2.54, "least_direct_gap_at": "Γ", "band_gap_with_spin_orbit_eV": 2.36, "least_direct_gap_with_spin_orbit_eV": 2.54}, "structure": {"cell": {"a": 5.012, "b": 12.272, "c": 12.311}, "sites": [["Sc", "8f", 0, 0.1458, 0.0545], ["Hf", "4c", 0, 0.7997, 0.25], ["S", "4c", 0, 0.2482, 0.25], ["S", "8f", 0, 0.0474, 0.6216], ["S", "8f", 0, 0.3186, 0.5742]], "relaxed_in": "r²SCAN", "starting_structure": "a calculated one from the Alexandria database"}, "ground_state": {"method": "r²SCAN", "program": "dft", "energy_above_hull_meV_per_atom": 76, "band_gap_eV": 1.76, "band_gap_with_spin_orbit_eV": 1.75, "magnetic_order": "none"}, "run_times": {"this_property": ["HSE06 single point with band energies, 2 runs (16 atoms): 18 s (12 k-points, bands at 1 k-point) and 31 s (24 k-points, bands at 6 k-points) on 16 vCPUs (AMD EPYC).", "HSE06+SOC single point with band energies (16 atoms, 12 k-points, bands at 1 k-point): 80 s on 32 vCPUs (AMD EPYC).", "Together these used 56 vCPU-minutes."]}}